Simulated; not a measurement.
{"formula": "BaIrZnAl2", "space_group": "P4/mmm", "property": "magnetic ground state among collinear orders", "method": {"name": "r²SCAN", "program": "dft", "known_error": "On metals with no moment on V to Ni or in an f shell in our tests, it told rightly whether a magnet has a net moment or is an antiferromagnet in 4 of 7, gave moments to 7 of 18 that have no magnetic order, and made weak magnets' moments several times too large. Its competing phases and elements may have used any of our builds. Put on one zero, their energies agreed within 0.13 meV per atom in nine of ten, but about one magnetic run in fifty ended in another state."}, "notes": ["The moments are spins alone, and a site's is that within a sphere whose radius is about 0.4 of its atom's shortest bond.", "The values with spin–orbit coupling rest on a further run, with no atom moved and the spins started along c. All the others leave it out."], "caution": "Some of these results are doubtful; see the notes after them.", "values": {"magnetic_order": "ferromagnetic", "kind_of_order_is_decided_in_this_method": true, "net_moment_μB_per_formula_unit": 0.47, "magnetisation_T": 0.048, "site_moments_μB": {"Ba": 0.08, "Ir": 0.1}, "spin_polarisation_at_fermi_level_percent": -19, "with_spin_orbit": {"net_spin_moment_μB_per_formula_unit": 0.49}, "without_it_on_the_same_k_points": {"net_spin_moment_μB_per_formula_unit": 0.49}, "list_of_orders": [{"order": "parallel spins", "energy_meV_per_magnetic_atom": 0}, {"order": "no moments", "energy_meV_per_magnetic_atom": 6.1}]}, "structure": {"cell": {"a": 4.785, "c": 4.971}, "sites": [["Ba", "1a", 0, 0, 0], ["Ir", "1d", 0.5, 0.5, 0.5], ["Zn", "1c", 0.5, 0.5, 0], ["Al", "2e", 0, 0.5, 0.5]], "relaxed_in": "r²SCAN", "starting_structure": "a calculated one from the Alexandria database"}, "ground_state": {"method": "r²SCAN", "program": "dft", "energy_above_hull_meV_per_atom": 67}, "notes_on_the_results": {"notes": ["By their coarse meshes of k-points, the list's energies can be several meV off.", "The polarisation is averaged over about 0.1 eV, and is negative since it favours the minority spin.", "DFT often gives a metal weak moments that the real one lacks, so this one's may not be real.", "This is the lowest state found from six collinear starts. The list's distances and energies, per Ir, are from rougher runs with fewer k-points, on the structure relaxed from parallel spins. With the full k-points, and relaxed only where that promised a gain, the best other state lies 5.6 meV per Ir higher. Most of the moment lies outside the spheres of the atoms that count as magnetic, so these energies aren't couplings between those atoms' spins."]}}